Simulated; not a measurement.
{"formula": "Y2Ta4Zn3C3", "space_group": "C2/c", "property": "Bader charges", "method": {"name": "r²SCAN, with Bader's analysis of the density", "program": "our DFT code", "known_error": "In our tests on over 100 crystals, our DFT code's and VASP's mean charges of an element differed by 0.01 e in the median, and by about 0.3 e at most, in perchlorates, where our DFT code's match a calculation with all the electrons."}, "notes": ["A Bader charge is not an oxidation state: in a salt it's usually smaller, and in an alloy it also counts how the atoms share the space.", "Our own script averages the atoms' charges, and gives any maximum of the density on a bond between two like atoms of a non-metal or metalloid to those atoms.", "Electrons between the atoms, as in an electride, count as an atom's unless the density has a maximum there.", "The values leave out spin–orbit coupling."], "structure": {"cell": {"a": 9.674, "b": 5.59, "c": 14.206, "beta": 103.45}, "sites": [["Y", "8f", 0.0405, 0.0809, 0.8825], ["Ta", "8f", 0.11, 0.4053, 0.0807], ["Ta", "8f", 0.2281, 0.421, 0.4193], ["Zn", "4e", 0, 0.4263, 0.25], ["Zn", "8f", 0.2451, 0.1593, 0.2516], ["C", "4c", 0.25, 0.25, 0], ["C", "8f", 0.0866, 0.2598, 0.5001]], "relaxed_in": "r²SCAN", "starting_structure": "a calculated one from the Open Quantum Materials Database"}, "values": {"mean_charges_e": {"Y": 1.68, "Ta": 1.29, "Zn": -0.83, "C": -2.01}, "mean_basin_volumes_Å3": {"Y": 14.8, "Ta": 14.9, "Zn": 19.9, "C": 12.6}}, "ground_state": {"method": "r²SCAN", "program": "our DFT code", "energy_above_hull_meV_per_atom": 36, "magnetic_order": "none"}, "run_times": {"this_property": ["Our DFT code, r²SCAN single point with Bader charges (24 atoms, 243 k-points): 34 s on 16 vCPUs (AMD EPYC)."]}}